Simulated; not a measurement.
{"formula": "CuAs2O6", "space_group": "P4_2/mnm", "property": "relaxed structure and formation energy", "method": {"name": "r²SCAN", "program": "dft", "known_error": "On oxides and halides in our tests, it missed measured formation enthalpies by 0.07 eV per atom and volumes by 1% on average. Its competing phases and elements may have used any of our builds. Put on one zero, their energies agreed within 0.13 meV per atom in nine of ten, but about one magnetic run in fifty ended in another state."}, "notes": ["A learned potential took the relaxation's first steps, and DFT finished it. No distortion of lower symmetry was looked for, except any that an order of spins or orbitals brings, so the crystal may be unstable against one.", "The hull is built from a list of measured and predicted phases of these elements, in the same method. Most of those were relaxed by a learned potential and then loosely by DFT, which in a few left the potential's cell as it was.", "In our tests the cohesive energies of 22 transition metals missed by 0.4 eV per atom on average, and a compound carries its elements' errors in proportion.", "The states at the Fermi level are averaged over about 0.1 eV.", "A label such as O1 counts that element's sites, in the structure's order.", "The formation energy is relative to fcc Cu, black As (not its usual form) and O₂ molecules.", "Without a U, r²SCAN can turn an insulating oxide or halide with moments into a metal.", "r²SCAN can give a metal moments that are too large, or that the real one lacks, and can choose the wrong order."], "structure": {"cell": {"a": 4.514, "c": 8.483}, "sites": [["Cu", "2a", 0, 0, 0], ["As", "4e", 0, 0, 0.3317], ["O", "4f", 0.321, 0.321, 0], ["O", "8j", 0.3016, 0.3016, 0.3233]], "relaxed_in": "r²SCAN", "before_relaxation": {"source": "a guess, made by putting other elements into another crystal's structure, and relaxing or resizing it with learned potentials", "space_group": "P4_2/mnm", "cell": {"a": 4.43, "c": 8.669}, "sites": [["Cu", "2a", 0, 0, 0], ["As", "4e", 0, 0, 0.3312], ["O", "4f", 0.3166, 0.3166, 0], ["O", "8j", 0.2976, 0.2976, 0.3226]]}}, "values": {"formation_energy_eV_per_atom": -1.061, "energy_above_hull_meV_per_atom": 96, "cohesive_energy_eV_per_atom": 4.03, "band_gap_eV": 0.0, "states_at_fermi_level_per_eV_per_atom": 0.1, "unenhanced_sommerfeld_coefficient_mJ_per_K2_per_mol_of_atoms": 0.25, "density_g_per_cm3": 5.95, "volume_Å3_per_atom": 9.6, "magnetic_order": "ferromagnetic", "kind_of_order_is_decided_in_this_method": true, "net_moment_μB_per_formula_unit": 1.03, "dimensions_of_bonding": 3, "is_polar": false, "nearest_neighbours_Å": {"As–O": 1.83, "Cu–O": 1.96}, "neighbours": {"Cu": "6 O (4 at 1.96 and 2 at 2.05 Å) [CuO₆ octahedron, angles 80 to 100°]", "As": "6 O (4 at 1.83 and 2 at 1.93 Å) [AsO₆ octahedron, angles 77 to 97°]", "O1": "2 As at 1.83 Å (103° apart) and 1 Cu at 2.05 Å", "O2": "2 As at 1.83 and 1.93 Å and 1 Cu at 1.96 Å"}, "lowest_mixture_of_other_formulas": [{"formula": "Cu2As2O7", "space_group": "C2/c", "share_of_atoms": 0.611, "formation_energy_eV_per_atom": -1.108, "structure_is_from": "the Materials Project"}, {"formula": "As2O5", "space_group": "P2_12_12_1", "share_of_atoms": 0.389, "formation_energy_eV_per_atom": -1.209, "structure_is_from": "the Materials Project"}], "energy_above_that_mixture_meV_per_atom": 86}, "notes_on_the_results": {"notes": ["Through its 6 O, Cu shares edges with 2 As, and corners with 8 As. Through its 6 O, As shares edges with 1 Cu and 1 As, and corners with 4 Cu and 4 As (As–O–As 136°).", "The crystal lies 96 meV per atom above another structure of this formula, one from Alexandria in space group C2/m. That structure has a formation energy of −1.157 eV per atom and 9.9 Å³ per atom, and is listed with 9 atoms in its primitive cell. On its own mesh of k-points, that structure's gap is 0.7 eV in r²SCAN (a full calculation may find another magnetic order, and a gap that differs by about 1 eV).", "The relaxed crystal is itself among the listed phases, one built by analogy with a form of CuSb₂O₆.", "It has no gap, as the valence and conduction bands overlap, by at least 0.55 eV."]}, "run_times": {"relaxation_and_ground_state": ["The learned potential PET-MAD, first guess at the structure, which DFT may not use (18 atoms): 11 s on 4 vCPUs (Intel Xeon).", "r²SCAN single point, 5 runs (18 atoms): from 13 s (75 k-points, spin-polarised) to 35 s (256 k-points, spin-polarised, light settings) on 4 vCPUs (Intel Xeon), summing to 2.1 min.", "r²SCAN single point, 8 runs (spin-polarised): from 9 s (18 atoms, 192 k-points, light settings) to 45 s (72 atoms, 64 k-points, light settings) on 16 vCPUs (AMD EPYC), summing to 2.6 min.", "r²SCAN relaxation, 4 runs (spin-polarised): from 13 s (18 atoms, 216 k-points, 6 steps) to 43 s (18 atoms, 512 k-points, 10 steps) on 16 vCPUs (AMD EPYC), summing to 2.2 min.", "r²SCAN single point with band energies, 3 runs (18 atoms, 512 k-points, spin-polarised): from 9 s (bands at 15 k-points) to 42 s (bands at 144 k-points) on 16 vCPUs, summing to 84 s.", "Together these used 1.8 vCPU-hours."]}}